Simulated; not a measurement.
{"formula": "Cs3PuS3", "space_group": "P-1", "property": "magnetic ground state among collinear orders", "method": {"name": "r²SCAN+rVV10", "program": "dft", "known_error": "On compounds of Ce, Yb and the actinides in our tests, it told rightly whether a magnet has a net moment or is an antiferromagnet in 29 of 41, and gave moments to 30 of 43 that have no magnetic order."}, "notes": ["The moments are spins alone, and a site's is that within a sphere whose radius is about 0.4 of its atom's shortest bond.", "A label such as S3 counts that element's sites, in the structure's order.", "The values with spin–orbit coupling rest on a further run, with no atom moved and the spins started along c. All the others leave it out. A small change in an actinide's spin doesn't show that the coupling matters little.", "A partly filled 5f shell has several states in r²SCAN, and a calculation can end in one that is up to 0.1 eV per atom above the lowest, with another gap and another ranking of the magnetic orders. An order of the 5f electrons can distort a crystal far more here than it really does: in our tests it strained a cubic one by 3.5%.", "The moments on plutonium are the spins alone, without the orbital moment, which opposes the spin and is usually as large or larger. The real moments on plutonium, and their order, may be quite different, or they may vanish. With five 5f electrons plutonium's real moment is about 1 μB at most, and with six it is zero, so a larger spin here doesn't mean a larger real moment.", "r²SCAN puts the filled 5f levels of plutonium too high and the empty ones too low, so the real gap may be much wider than r²SCAN's.", "With spin–orbit coupling a gap in r²SCAN+rVV10 is usually too narrow, so it needn't be nearer the real one than the gap without."], "caution": "Some of these results are doubtful; see the notes after them.", "structure": {"cell": {"a": 8.484, "b": 8.5, "c": 8.668, "alpha": 95.54, "beta": 112.82, "gamma": 96.18}, "sites": [["Cs", "2i", 0.1343, 0.3636, 0.1188], ["Cs", "2i", 0.2388, 0.9956, 0.7409], ["Cs", "2i", 0.3187, 0.5033, 0.6737], ["Pu", "2i", 0.3228, 0.8615, 0.3124], ["S", "2i", 0.0485, 0.7212, 0.338], ["S", "2i", 0.3411, 0.7269, 0.0381], ["S", "2i", 0.4031, 0.1833, 0.4169]], "relaxed_in": "r²SCAN+rVV10", "starting_structure": "a calculated one from the Alexandria database"}, "values": {"magnetic_order": "antiferromagnetic", "kind_of_order_is_decided_in_this_method": false, "net_moment_μB_per_formula_unit": 0.0, "site_moments_μB": {"Pu": [4.57, -4.57], "S3": [0.06, -0.06], "S2": [0.06, -0.06], "S1": [0.06, -0.06]}, "with_spin_orbit": {"sizes_of_spin_moments_μB": {"Pu": 4.38}}, "without_it_on_the_same_k_points": {"sizes_of_spin_moments_μB": {"Pu": 4.57}}, "list_of_orders_from_another_structure_or_filling": [{"order": "the ground state's order (spins opposed in none of the Pu–Pu pairs at 3.88 Å, all at 6.76 Å, none at 7.59 Å and half at 7.69 Å)", "energy_meV_per_magnetic_atom": -121}, {"order": "spins opposed in none of the Pu–Pu pairs at 3.88 Å, all at 6.76 Å, all at 7.59 Å and half at 7.69 Å", "energy_meV_per_magnetic_atom": -121}, {"order": "spins opposed in all of the Pu–Pu pairs at 3.88 Å, none at 6.76 Å, none at 7.59 Å and half at 7.69 Å", "energy_meV_per_magnetic_atom": -106}, {"order": "spins opposed in all of the Pu–Pu pairs at 3.88 Å, none at 6.76 Å, all at 7.59 Å and half at 7.69 Å", "energy_meV_per_magnetic_atom": -106}, {"order": "parallel spins", "energy_meV_per_magnetic_atom": 0}]}, "ground_state": {"method": "r²SCAN+rVV10", "program": "dft", "energy_above_hull_meV_per_atom": 99}, "notes_on_the_results": {"notes": ["By their coarse meshes of k-points, the list's energies can be several meV off.", "The crystal's relaxation began in space group C2/m with 14 atoms in the primitive cell, and didn't keep that symmetry.", "The magnetic order is undecided, since the lowest states are too close to rank with confidence. One of them has a net moment of 5.0 μB per formula unit, and the values are for another. Spins are parallel out to 3.82 Å, and opposed in all of the Pu–Pu pairs at 6.86 Å and in none at 7.59 Å. The spins form (100) layers 2.7 to 5.0 Å apart, two up and two down.", "This is the lowest state found from 12 collinear starts. The list's distances and energies, per Pu, are from rougher runs with fewer k-points, on the structure to which parallel spins first relaxed. With the two compared states relaxed and with the full k-points, this state lies 0.4 meV per Pu below parallel spins. The list leaves out further states, from −71 up.", "Parallel spins gain 133 meV per Pu by a distortion that changes the crystal's symmetry, to which an opposed order led, and the comparison allows for that. Much of that gain may come from another filling of the f orbitals, and not from the atoms' moves.", "The list is from before parallel spins gained 133 meV per Pu, so its differences hold much of that gain, and aren't couplings of the spins."]}}